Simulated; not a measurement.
{"formula": "Na2PbOsO6", "space_group": "C2/m", "property": "effective masses", "method": {"name": "r²SCAN without spin–orbit coupling or phonons, as the bare bands' conductivity masses, averaged over each edge's carriers at 300 K", "program": "The DFT code and BoltzTraP2 26.3.1", "known_error": "Our tests don't cover masses that fail their checks, or that are from a gap under 0.1 eV."}, "notes": ["Carrier masses, by BoltzTraP2 on the DFT code's bands in r²SCAN without spin–orbit coupling, whose gap is 0.07 eV. They are averaged over the carriers in all of a band edge's valleys at 300 K, with one relaxation time. Below, k is in the reciprocal axes of the conventional cell. The figures in these notes are only a guide, and aren't given as values."], "caution": "Some of these results are doubtful; see the notes after them.", "structure": {"cell": {"a": 9.723, "b": 5.822, "c": 5.753, "beta": 123.3}, "sites": [["Na", "4i", 0.246, 0, 0.7143], ["Pb", "2a", 0, 0, 0], ["Os", "2d", 0, 0.5, 0.5], ["O", "4i", 0.2977, 0, 0.1597], ["O", "8j", 0.0764, 0.2759, 0.37]], "relaxed_in": "r²SCAN", "starting_structure": "a calculated one from the Alexandria database"}, "values": {"electron_mass_mₑ": null, "hole_mass_mₑ": null}, "ground_state": {"method": "r²SCAN", "program": "dft", "energy_above_hull_meV_per_atom": 71, "magnetic_order": "none"}, "notes_on_the_results": {"notes": ["Electrons, whose edge lies at the zone-boundary point k = (0, 0, 0.5): 0.10 mₑ along a, 0.68 along b and 0.93 normal to the ab plane, with a harmonic mean of 0.24. Their density-of-states mass, with all bands and valleys, is 0.35 mₑ. At the edge's own wavevector, the next band lies 0.64 eV higher. Among the states within 0.1 eV of the edge, that vertical distance falls to about 0.53 eV.", "Holes, whose edge lies at the zone-boundary point k = (0.5, 0.5, 0): 0.22 mₑ at 8° from the normal to the ab plane, 0.24 along b and 0.46 at 8° from a, with a harmonic mean of 0.27. Their density-of-states mass, with all bands and valleys, is 0.82 mₑ. At the edge's own wavevector, the next band lies 1.36 eV lower. Among the states within 0.1 eV of the edge, that vertical distance falls to about 1.24 eV.", "With a gap under 0.1 eV the masses are unsure, since a slight error in the levels could close it, or change a light mass greatly.", "The remaining notes are on the crystal's structure and ground state.", "In r²SCAN, a gap as narrow as this crystal's is often half the real one, or less."]}, "run_times": {"this_property": ["r²SCAN single point with band energies, 5 runs (10 atoms, 189 k-points): from 6 s (bands at 116 k-points) to 20 s (bands at 283 k-points) on 16 vCPUs (Intel Xeon), summing to 62 s.", "BoltzTraP2, band interpolation and Boltzmann transport (10 atoms, 3 bands, 628 irreducible k-points): 8 s on 4 vCPUs (Intel Xeon).", "Together these used 17 vCPU-minutes."]}}